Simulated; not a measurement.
{"formula": "HgGa4P4Se", "space_group": "R3m", "property": "surface energy and band edges", "of": {"face": "(0 0 0 1)", "terminations": ["half a plane of Hg, with P at 2.43 Å beneath it as cut", "half a plane of Hg, with Se at 1.44 Å beneath it as cut"]}, "method": {"name": "r²SCAN on a slab, with HSE06 for the band edges that are marked so", "program": "dft", "known_error": "In our tests on ten faces, ionisation energies were on average 0.4 eV off in HSE06 and 0.8 in r²SCAN, and up to 1.1 and 1.7 too low (MgO), and seven faces' affinities 0.3 and 0.4 eV off on average, and up to 0.9 and 1.2; the surface energy is untested."}, "notes": ["The band edges given are the crystal's own.", "The surface stress is rough: in our test on one face of a metal, it went from 0.8 to 1.9 N/m with the mesh and the thickness.", "The cut leaves half of one plane on each side, and a face that ends in a whole plane can have very different values.", "The cut breaks 11.4 Hg–Se (2.68 Å) and 3.8 Hg–P (2.43 Å) bonds per nm², for the two new faces together.", "The slab's two sides differ, so its energy and stress are their means, and any pair of numbers is in the order of the terminations.", "The slab is bare and stoichiometric. A learned potential (PET-OMat) chose its cut and starting positions, from which r²SCAN relaxed it, with its middle held. A reconstruction may have been missed.", "The remaining notes are on the crystal's structure and ground state.", "With spin–orbit coupling a gap in r²SCAN is usually too narrow, so it needn't be nearer the real one than the gap without."], "caution": "Some of these results are doubtful; see the notes after them.", "structure": {"cell": {"a": 3.904, "c": 49.27}, "sites": [["Hg", "3a", 0, 0, 0], ["Ga", "3a", 0, 0, 0.1919], ["Ga", "3a", 0, 0, 0.398], ["Ga", "3a", 0, 0, 0.5885], ["Ga", "3a", 0, 0, 0.795], ["P", "3a", 0, 0, 0.0494], ["P", "3a", 0, 0, 0.2399], ["P", "3a", 0, 0, 0.4461], ["P", "3a", 0, 0, 0.843], ["Se", "3a", 0, 0, 0.6374]], "relaxed_in": "r²SCAN", "starting_structure": "a calculated one, made by putting other elements into a structure from the Materials Project or the Crystallography Open Database and relaxing it with the learned potential PET-OMat", "slab": {"atoms": 40, "thickness_A": 32.8, "surface_cell": {"a": 3.9, "b": 6.76, "gamma": 90.0}}}, "values": {"mean_surface_energy_J_per_m2": 0.76, "ionisation_energy_eV": [4.46, 4.87], "electron_affinity_eV": [3.26, 3.68], "ionisation_energy_hse06_eV": [4.43, 5.23], "electron_affinity_hse06_eV": [2.79, 3.59], "work_function_eV": [4.41, 4.82], "mean_tensile_surface_stress_averaged_over_directions_N_per_m": 0.9, "outer_atoms_move_out_from_slab_middle_A": [{"Hg": -0.63}, {"Hg": -1.19}]}, "ground_state": {"method": "r²SCAN", "program": "dft", "energy_above_hull_meV_per_atom": 29, "magnetic_order": "none"}, "notes_on_the_results": {"notes": ["Relaxing moves Hg atoms by up to 2.1 Å, so the values are of a face that has rearranged, and may no longer end as it was cut.", "The slab has no gap, because its faces have states of their own or charge passes between them. Moments or a larger reconstruction could open a gap and lower the energy.", "HSE06 was run on a mesh that is coarse for a slab with no gap, so its band edges are less sure.", "The values leave out spin–orbit coupling, which takes the crystal's gap from 1.20 to 1.09 eV, and can move both band edges.", "The remaining notes are on the crystal's structure and ground state.", "Without spin–orbit coupling, a narrow gap in r²SCAN of a compound of Sb, Te, Hg or Tl can be too wide as well as too narrow."]}, "run_times": {"this_property": ["The learned potential PET-OMat, first guess at the structure, which DFT may not use (10 atoms): 12 s on 4 vCPUs (AMD EPYC).", "The learned potential PET-OMat, screening and relaxations of candidate slabs, 4 runs (at most 128 atoms): from 25 s (1 face) to 6.0 min (15 faces) on 16 vCPUs (AMD EPYC), summing to 11 min.", "r²SCAN relaxation in a fixed cell, 5 runs (cell with vacuum): from 36 s (20 atoms, 15 k-points, 10 steps) to 3.5 min (40 atoms, 60 k-points, 7 steps) on 16 vCPUs (AMD EPYC), summing to 6.8 min.", "r²SCAN single point, 17 runs: from 34 s (40 atoms, 18 k-points, cell with vacuum) to 11 min (120 atoms, 28 k-points, cell with vacuum) on 16 vCPUs (AMD EPYC), summing to 58 min.", "r²SCAN single point, 6 runs: from 20 s (10 atoms, 78 k-points) to 46 s (20 atoms, 48 k-points) on 4 vCPUs (AMD EPYC), summing to 3.5 min.", "r²SCAN single point with band energies (90 atoms, 6 k-points, bands at 17 k-points, cell with vacuum): 3.8 min on 16 vCPUs (AMD EPYC).", "r²SCAN single point with band energies, 2 runs (10 atoms, bands at 1 k-point): 9 s (49 k-points) and 11 s (100 k-points) on 4 vCPUs (AMD EPYC).", "HSE06 single point with band energies (10 atoms, 100 k-points, bands at 2 k-points): 48 s on 16 vCPUs (AMD EPYC).", "HSE06 single point, 2 runs (cell with vacuum): 6.7 min (20 atoms, 18 k-points) and 25 min (60 atoms, 2 k-points) on 16 vCPUs (AMD EPYC).", "Together these used 30 vCPU-hours.", "These runs were for 6 cuts of its faces together."]}}